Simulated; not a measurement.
{"material": "amorphous SiO₂/largely crystalline HfO₂ with an oxide layer of 50% Ag and 50% Ba", "family": "dipole layers between amorphous silica and largely crystalline hafnia", "design": {"dopant": "Ag", "codopant": "Ba", "share": 50}, "added_cations_1e14_per_cm2": {"Ag": 3.63, "Ba": 3.63}, "method": "Learned potentials made this structure. NEP89 quenched the two films, and PET-MAD relaxed them, and then, with every mass set to 25 u, melted the middle of the stack at 5000 K, held it at 3200 K for 4.5 ps, cooled it to 1400 K in 9 ps and then to 100 K, and relaxed it. r²SCAN at 500 eV (PAW, Γ point, dipole correction) then relaxed it for up to 12 steps, towards 0.12 eV/Å. Atoms tagged 0 stayed where the potentials put them, and those tagged 2 moved as one body. The undoped stacks' and crystalline oxides' values were calculated beforehand in the DFT code, with the same PAW files. A threshold shift is the vacuum step of a blank, which is the same stack with a layer of HfO₂, less this stack's.", "check_against_measurements": "This method missed its check: for six elements, differences between mean shifts were 0.32 V off, where 0.25 was allowed and predicting no change gives 0.44. That supports a large change's direction, and not its size. The other quantities are unchecked. No measured shift was compared for Ag. No measured shift was compared for Ba.", "limits": "There is no silicon channel, gate metal or fixed charge, and the layer was put at the interface by hand. The potentials have no explicit long-range electrostatics. PET-MAD's energies favour large dipoles more than r²SCAN's do, so it probably exaggerates differences between layers. The slab's free faces can set its gap. The melt's height is fixed by an assumed volume for each oxide, which the added thickness mostly repeats.", "note": "This is one small glass. Its step scatters from glass to glass by 0.6 to 1.2 V, depending on the layer, so only the mean of many is a prediction. A state's shares are as the DFT code divides it among the atoms, and another division would give other shares.", "zero_of_the_shifts": "The blank only adds HfO₂ to HfO₂, which should shift nothing, yet its vacuum step lies 0.26 ± 0.05 V from that of the stack with no layer, for an unknown cause. So the zero of these shifts is unsure by about that much, and those from the blank were mostly more negative than the measured ones.", "threshold_shift_of_all_cells_V": {"mean": -1.157, "standard_error": 0.089, "cells": 121, "mean_from_the_stack_with_no_layer": -0.899}, "r2SCAN": {"vacuum_step_hafnia_less_silica_eV": 1.879, "slab_gap_eV": 1.399, "highest_filled_state_shares": {"Si": 0.01, "O": 0.55, "Hf": 0.03, "Ag": 0.41, "Ba": 0.0}, "lowest_empty_state_shares": {"Si": 0.08, "O": 0.41, "Hf": 0.0, "Ag": 0.42, "Ba": 0.09}, "threshold_shift_V": -3.146, "largest_force_left_eV_per_angstrom": 0.063, "dopants": {"Ag": {"effective_coordination_number": 2.55, "oxygen_bond_angstrom": 2.22, "share_of_its_oxygens_on_Si": 0.78, "share_of_its_oxygens_on_Hf": 0.22}, "Ba": {"effective_coordination_number": 5.22, "oxygen_bond_angstrom": 2.768, "share_of_its_oxygens_on_Si": 0.67, "share_of_its_oxygens_on_Hf": 0.5}}, "Si_O_Si_bridges": 41, "oxygens_on_one_Si": 14, "O_O_bonds": 0}, "structure_from_the_learned_potentials": {"cell_angstrom": [10.5, 10.5, 29.0], "elements": "Si O Si O O O O O O Si O O Si O O O Si O O O Si O O O Si O O O O O Si O Si Si Si Si Si Si O O O O O Si Si O O O Si O O Si O Si Si O O Si O Si O O O O Si O O O O O Si O O O O Hf O O O O Hf O O Hf O Hf Hf O O O O O Hf O Hf O Hf O Hf Hf Hf O Hf O Hf O Hf O Hf O O Hf O O Hf O Hf O O O O O O Hf Hf Hf Hf O O O O Hf O O O O O O O O O Hf O O Ag O O O O O Ag Ba Ag Ba Ba Ag Ba O", "tags": "11010110011110111000000011111010111100011100100100101001100110111001000112222112122212121111211211121212221122211211221112111221122222221111221211111111111111", "positions_angstrom": [[6.246, 4.534, 13.749], [6.275, 2.912, 13.313], [9.562, 9.841, 6.471], [8.502, 1.778, 14.063], [8.583, 8.67, 5.863], [0.766, 5.265, 11.06], [7.32, 4.825, 14.908], [3.155, 3.699, 8.026], [9.185, 4.072, 5.766], [7.57, 6.758, 12.082], [2.757, 3.863, 12.204], [8.594, 9.774, 15.83], [7.559, 8.705, 9.632], [2.905, 9.26, 7.758], [9.288, 0.876, 11.736], [8.942, 4.263, 10.148], [9.642, 1.944, 12.916], [1.441, 1.63, 7.462], [7.373, 2.01, 5.945], [2.531, 6.176, 7.476], [7.741, 3.559, 6.397], [5.068, 5.57, 7.756], [2.299, 7.861, 5.535], [6.284, 1.317, 8.217], [1.585, 0.599, 14.153], [1.564, 3.15, 9.834], [8.998, 9.442, 9.883], [7.622, 7.967, 13.162], [4.698, 1.279, 10.486], [8.574, 0.166, 7.488], [6.853, 1.527, 14.027], [7.752, 3.458, 8.053], [6.368, 8.961, 13.682], [8.344, 2.923, 9.468], [9.747, 4.757, 11.461], [6.116, 1.104, 9.829], [7.122, 0.737, 6.96], [2.515, 6.272, 5.858], [0.587, 4.054, 7.481], [0.696, 1.662, 13.265], [7.18, 2.209, 10.374], [3.121, 5.408, 9.897], [2.121, 0.061, 5.557], [1.067, 1.28, 5.893], [10.06, 10.148, 16.392], [4.037, 5.784, 5.381], [10.129, 0.573, 5.558], [0.783, 10.414, 10.125], [3.575, 5.255, 8.31], [0.416, 9.106, 6.982], [9.68, 3.526, 12.49], [7.108, 8.424, 6.562], [0.336, 8.733, 16.697], [5.492, 5.781, 6.195], [1.964, 9.177, 6.432], [7.321, 7.449, 10.615], [6.671, 0.058, 13.285], [1.657, 3.068, 8.198], [7.347, 8.009, 8.121], [2.147, 4.363, 10.841], [9.096, 6.121, 12.067], [6.373, 9.893, 6.402], [5.018, 8.486, 12.955], [6.59, 5.522, 12.433], [9.777, 0.404, 10.266], [0.985, 2.749, 5.184], [1.237, 5.369, 5.31], [9.47, 1.739, 9.335], [6.233, 7.219, 5.929], [6.572, 4.59, 5.869], [0.334, 4.105, 5.881], [6.479, 9.923, 9.922], [7.712, 6.804, 20.22], [2.361, 8.25, 21.996], [0.598, 3.317, 23.811], [4.11, 7.137, 22.283], [5.855, 5.73, 21.797], [0.668, 1.449, 20.148], [7.538, 1.658, 20.209], [7.614, 0.51, 23.748], [5.819, 0.776, 19.608], [4.106, 3.321, 23.81], [0.604, 0.508, 23.754], [4.104, 1.886, 22.285], [1.831, 9.201, 18.974], [0.61, 7.134, 22.29], [8.98, 5.05, 19.487], [7.602, 3.32, 23.807], [5.624, 7.621, 18.013], [10.066, 5.744, 18.013], [0.688, 6.819, 20.139], [2.1, 9.739, 13.513], [9.352, 4.47, 23.384], [9.399, 3.186, 19.09], [5.952, 6.246, 19.499], [2.348, 0.474, 21.799], [9.319, 0.916, 19.517], [2.662, 1.401, 17.873], [3.065, 3.746, 14.336], [2.352, 4.469, 23.384], [3.709, 8.45, 18.35], [5.854, 3.001, 21.989], [10.437, 7.964, 18.551], [4.102, 5.761, 23.751], [0.6, 1.883, 22.282], [4.116, 8.569, 23.811], [7.156, 8.888, 17.045], [4.029, 7.161, 20.129], [5.855, 4.471, 23.378], [7.609, 8.57, 23.809], [5.86, 8.254, 21.988], [4.182, 1.128, 16.336], [4.267, 9.936, 19.607], [9.353, 5.73, 21.804], [2.43, 5.832, 19.6], [1.635, 4.81, 14.898], [9.363, 9.722, 23.38], [9.363, 8.251, 21.996], [4.441, 4.842, 19.265], [9.594, 9.436, 19.455], [7.15, 4.857, 18.669], [0.614, 8.566, 23.817], [5.33, 1.856, 17.927], [3.767, 3.194, 18.456], [2.374, 0.46, 19.663], [7.605, 1.886, 22.278], [5.863, 9.719, 23.38], [7.002, 10.218, 18.469], [3.922, 9.652, 16.671], [5.857, 0.477, 21.797], [7.601, 5.762, 23.756], [7.61, 7.137, 22.284], [4.106, 0.51, 23.753], [2.351, 2.998, 21.999], [9.358, 0.476, 21.793], [2.346, 5.725, 21.801], [1.996, 4.024, 18.918], [4.003, 1.931, 20.15], [2.533, 6.871, 17.893], [9.868, 0.783, 17.561], [0.604, 5.758, 23.761], [2.361, 9.719, 23.385], [3.714, 3.268, 16.354], [9.352, 3.004, 21.991], [4.623, 9.403, 8.834], [4.694, 4.905, 14.145], [8.527, 7.664, 17.556], [5.976, 1.376, 15.378], [2.881, 1.55, 14.633], [0.598, 0.453, 15.42], [6.701, 3.735, 16.822], [0.478, 3.126, 17.079], [3.953, 10.282, 12.186], [9.346, 6.417, 15.47], [1.371, 8.068, 9.664], [2.682, 0.828, 10.068], [3.412, 7.693, 14.791], [6.202, 8.616, 15.252]]}, "structure_after_r2SCAN": {"cell_angstrom": [10.5, 10.5, 29.0], "elements": "Si O Si O O O O O O Si O O Si O O O Si O O O Si O O O Si O O O O O Si O Si Si Si Si Si Si O O O O O Si Si O O O Si O O Si O Si Si O O Si O Si O O O O Si O O O O O Si O O O O Hf O O O O Hf O O Hf O Hf Hf O O O O O Hf O Hf O Hf O Hf Hf Hf O Hf O Hf O Hf O Hf O O Hf O O Hf O Hf O O O O O O Hf Hf Hf Hf O O O O Hf O O O O O O O O O Hf O O Ag O O O O O Ag Ba Ag Ba Ba Ag Ba O", "tags": "11010110011110111000000011111010111100011100100100101001100110111001000112222112122212121111211211121212221122211211221112111221122222221111221211111111111111", "positions_angstrom": [[6.539, 4.566, 13.651], [6.566, 2.954, 13.202], [9.562, 9.841, 6.471], [8.75, 1.791, 13.975], [8.583, 8.67, 5.863], [0.909, 5.28, 11.01], [7.621, 4.898, 14.781], [3.155, 3.699, 8.026], [9.185, 4.072, 5.766], [7.778, 6.802, 12.018], [2.948, 3.824, 12.109], [8.786, 9.99, 15.653], [7.64, 8.74, 9.604], [2.905, 9.26, 7.758], [9.389, 0.901, 11.63], [9.074, 4.286, 10.077], [9.85, 1.942, 12.803], [1.441, 1.63, 7.462], [7.373, 2.01, 5.945], [2.531, 6.176, 7.476], [7.741, 3.559, 6.397], [5.068, 5.57, 7.756], [2.299, 7.861, 5.535], [6.284, 1.317, 8.217], [1.819, 0.713, 14.022], [1.602, 3.142, 9.828], [9.098, 9.469, 9.784], [7.892, 8.026, 13.069], [4.792, 1.31, 10.505], [8.574, 0.166, 7.488], [7.102, 1.554, 13.926], [7.752, 3.458, 8.053], [6.61, 9.013, 13.547], [8.431, 2.947, 9.441], [9.89, 4.778, 11.397], [6.202, 1.123, 9.842], [7.122, 0.737, 6.96], [2.515, 6.272, 5.858], [0.587, 4.054, 7.481], [0.928, 1.636, 12.973], [7.285, 2.22, 10.347], [3.201, 5.418, 9.885], [2.121, 0.061, 5.557], [1.067, 1.28, 5.893], [10.238, 10.405, 16.232], [4.037, 5.784, 5.381], [10.129, 0.573, 5.558], [0.878, 10.449, 10.022], [3.575, 5.255, 8.31], [0.416, 9.106, 6.982], [9.855, 3.534, 12.398], [7.108, 8.424, 6.562], [0.547, 9.015, 16.549], [5.492, 5.781, 6.195], [1.964, 9.177, 6.432], [7.473, 7.469, 10.556], [6.895, 0.108, 13.13], [1.657, 3.068, 8.198], [7.347, 8.009, 8.121], [2.256, 4.347, 10.815], [9.307, 6.185, 11.947], [6.373, 9.893, 6.402], [5.311, 8.474, 12.771], [6.849, 5.529, 12.31], [9.871, 0.433, 10.17], [0.985, 2.749, 5.184], [1.237, 5.369, 5.31], [9.555, 1.77, 9.238], [6.233, 7.219, 5.929], [6.572, 4.59, 5.869], [0.334, 4.105, 5.881], [6.572, 9.955, 9.906], [7.987, 7.08, 20.03], [2.629, 8.532, 21.814], [0.866, 3.599, 23.629], [4.378, 7.418, 22.1], [6.124, 6.012, 21.615], [0.941, 1.729, 19.948], [7.786, 1.936, 20.016], [7.882, 0.792, 23.566], [6.076, 1.034, 19.452], [4.374, 3.603, 23.627], [0.872, 0.79, 23.572], [4.372, 2.167, 22.102], [2.09, 9.438, 18.814], [0.878, 7.416, 22.107], [9.266, 5.336, 19.34], [7.87, 3.601, 23.625], [5.877, 7.833, 17.842], [10.314, 6.008, 17.824], [0.944, 7.06, 19.945], [2.325, 9.802, 13.472], [9.62, 4.751, 23.202], [9.667, 3.47, 18.924], [6.23, 6.468, 19.358], [2.616, 0.755, 21.617], [9.578, 1.221, 19.358], [2.909, 1.616, 17.7], [3.342, 3.893, 14.243], [2.62, 4.75, 23.202], [3.982, 8.683, 18.243], [6.122, 3.283, 21.807], [10.698, 8.267, 18.416], [4.37, 6.042, 23.568], [0.868, 2.165, 22.1], [4.384, 8.85, 23.629], [7.36, 9.107, 16.909], [4.292, 7.41, 19.953], [6.123, 4.752, 23.196], [7.878, 8.851, 23.627], [6.128, 8.535, 21.805], [4.391, 1.287, 16.219], [4.516, 10.196, 19.46], [9.621, 6.011, 21.621], [2.694, 6.075, 19.43], [1.986, 5.094, 14.689], [9.631, 10.003, 23.198], [9.632, 8.533, 21.814], [4.699, 5.084, 19.079], [9.863, 9.742, 19.285], [7.431, 5.101, 18.523], [0.883, 8.848, 23.634], [5.574, 2.092, 17.736], [4.02, 3.437, 18.299], [2.622, 0.7, 19.512], [7.873, 2.167, 22.096], [6.131, 10.0, 23.197], [7.216, 10.449, 18.305], [4.192, 9.823, 16.516], [6.125, 0.758, 21.615], [7.869, 6.044, 23.574], [7.878, 7.418, 22.101], [4.375, 0.792, 23.57], [2.619, 3.279, 21.817], [9.626, 0.758, 21.61], [2.614, 6.007, 21.619], [2.256, 4.277, 18.724], [4.26, 2.2, 19.962], [2.826, 7.106, 17.706], [10.041, 1.065, 17.367], [0.872, 6.04, 23.579], [2.629, 10.001, 23.202], [3.932, 3.457, 16.181], [9.62, 3.285, 21.809], [4.574, 9.54, 8.908], [4.996, 4.981, 14.008], [8.766, 7.95, 17.436], [6.204, 1.405, 15.246], [3.099, 1.683, 14.465], [0.772, 0.705, 15.242], [7.046, 3.794, 16.734], [0.711, 3.393, 16.937], [4.163, 10.283, 12.235], [9.571, 6.692, 15.407], [1.372, 8.061, 9.759], [2.742, 0.892, 10.263], [3.754, 7.679, 14.844], [6.418, 8.684, 15.105]]}, "run_times": ["melt and quench of 2 cells with the learned potential PET-MAD, 64 runs (158 atoms): 1,926 to 5,491 s each on 4 vCPUs (AMD EPYC, Intel Xeon).", "r²SCAN relaxation, 122 runs (158 atoms): 113 to 1,238 s each on 16 vCPUs (AMD EPYC, Intel Xeon).", "HSE06 single point, 3 runs (158 atoms): 436 to 869 s each on 16 vCPUs (AMD EPYC, Intel Xeon)."]}